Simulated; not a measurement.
{"formula": "Yb5Pb3", "space_group": "P6_3/mcm", "property": "dilute substitutional solute", "of": {"solute": "Sn"}, "method": {"name": "r²SCAN supercell, relaxed in a fixed cell and corrected for its strain", "program": "dft", "known_error": "In pure non-magnetic metals, plain r²SCAN missed 22 measured heats of solution by 0.13 eV on average and up to 0.5, 32 changes of volume by 0.6 Å³ and up to 3.8, with transition metals' the worst, and 18 bindings with a vacancy by 0.07 eV and up to 0.2, and all three heats at saturation were 0.3 to 0.7 eV too high; no compound was checked; no magnet was checked in this functional."}, "notes": ["One atom of Sn took the place of one of Pb or Yb in a ferromagnetic supercell of 48 atoms that repeats every 11.4 Å, and the atoms were relaxed in the fixed cell. Each of three unlike sites was calculated.", "An element's sites are numbered in the order in which the structure lists them.", "The values leave out spin–orbit coupling.", "The remaining notes are on the crystal's structure and ground state.", "r²SCAN binds trivalent Yb too weakly, by about 0.6 eV for each Yb atom beyond its usual error, and divalent YbCl₂ by 0.4, in our tests against measurement. It also puts Yb's filled 4f levels too high, which narrows the gap of a compound of divalent Yb or closes it."], "caution": "Some of these results are doubtful; see the notes after them.", "structure": {"cell": {"a": 9.199, "c": 6.812}, "sites": [["Yb", "4d", "1/3", "2/3", 0], ["Yb", "6g", 0.2742, 0, 0.25], ["Pb", "6g", 0.6223, 0, 0.25]], "relaxed_in": "r²SCAN", "starting_structure": "a measured one from the Crystallography Open Database"}, "values": {"replaces": "Pb", "heat_of_solution_from_its_element_eV": -1.07, "chemical_potential_of_the_replaced_atom_for_that_heat_from_its_element_eV": -0.84, "heat_of_solution_at_saturation_eV": 0.04, "change_of_volume_Å3_per_solute_atom": -2.6}, "ground_state": {"method": "r²SCAN", "program": "dft", "energy_above_hull_meV_per_atom": 0, "magnetic_order": "ferromagnetic", "kind_of_order_is_decided_in_this_method": false}, "notes_on_the_results": {"notes": ["Those differ slightly, which adds to the error of any difference between the runs, and can by itself fail a check.", "Its heat of solution on Pb is −1.07 eV, counted from grey Sn (space group Fd-3m), so dissolving it gives off heat. That is for the growth of the host that favours the solute most, with a chemical potential, counted from the element at 0 K, of −0.84 eV for Pb, in equilibrium with solid Yb₂Pb from the Materials Project. The heat would be 0.60 eV on Yb1 and 0.65 eV on Yb2, in the growth that favours each. At saturation the heat on Pb is 0.04 eV, with chemical potentials, counted from the elements at 0 K, of −1.09 eV for Sn and −0.83 eV for Pb, in equilibrium with solid Yb₅Pb₄ (structure by analogy) and solid Yb₂Sn from the Materials Project. That heat depends on how stable solid Yb₅Pb₄ really is, for which only a predicted structure was used. The higher the heat at saturation, the less dissolves. r²SCAN puts grey tin about 0.1 eV too low beside the metal, which raises a heat that is counted from it.", "With the Sn on Pb, relaxing moves the nearest atoms: 9 Yb by 0.02 Å inwards on average. The Sn stays on the site, and as nearest neighbours has 9 Yb at 3.10 to 3.49 Å. By the cell's stress and the host's bulk modulus, each atom of Sn would shrink the crystal by 2.6 Å³, or 8% of a mean atom's volume. The Sn has next to no moment. It changes the crystal's net moment by +0.07 μB.", "On Yb1 the Sn would change the volume by −2.0 Å³, and has 8 Yb at 3.27 to 3.67 Å and 6 Pb at 3.46 Å. On Yb2 it would change the volume by −4.4 Å³, ends 0.66 Å off the site, and has 4 Pb at 3.08 to 3.23 Å and 2 Yb at 3.54 Å.", "No site between the atoms was calculated. Each cell was relaxed again after the Sn had been pushed 0.3 Å off its place, so that no symmetry could hold it. That gained no more than 0.02 eV. A lower form may still have been missed. Zero-point motion and the entropy of vibrations are left out.", "The remaining notes are on the crystal's structure and ground state.", "Learned potentials relaxed some other structures of this formula and put them higher, and DFT didn't calculate them, so one may still be lower.", "The magnetic order is undecided, since the lowest states are too close to rank with confidence. DFT often gives a metal weak moments that the real one lacks, so this one's may not be real.", "Spin–orbit coupling takes the ground state's density of states at the Fermi level from 2.32 to 5.83 per eV per atom. So large a change may come from a sharp peak, and is then unreliable."]}, "run_times": {"this_property": ["Choice of a supercell: 3 s on 16 vCPUs (Intel Xeon).", "r²SCAN single point, 6 runs (spin-polarised): from 79 s (16 atoms, 324 k-points) to 36 min (48 atoms, 108 k-points) on 16 vCPUs (Intel Xeon), summing to 67 min.", "r²SCAN relaxation in a fixed cell, 8 runs (48 atoms, 3×3×3 k-mesh, spin-polarised): from 4.2 min (4 steps) to 23 min (10 steps) on 16 vCPUs (Intel Xeon), summing to 95 min.", "r²SCAN relaxation in a fixed cell, with its SCF unconverged (48 atoms, 3×3×3 k-mesh, spin-polarised): 3.2 h on 16 vCPUs (Intel Xeon).", "r²SCAN relaxation in a fixed cell (48 atoms, 3×3×3 k-mesh, spin-polarised, 4 steps): 5.9 h on 32 vCPUs (Intel Xeon).", "Together these used 283 vCPU-hours.", "Its runs, timed or not, include those on the perfect crystal, but not any shared ones behind its elements' energies and its competing phases."]}}